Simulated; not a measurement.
{"formula": "HfRhPtIn", "space_group": "I-4m2", "property": "relaxed structure and formation energy", "method": {"name": "r²SCAN", "program": "dft", "known_error": "On alloys and other crystals with few anions or none in our tests, it missed measured formation enthalpies by 0.05 eV per atom and volumes by 1.5% on average. Its competing phases and elements may have used any of our builds. Put on one zero, their energies agreed within 0.13 meV per atom in nine of ten, but about one magnetic run in fifty ended in another state."}, "notes": ["A learned potential took the relaxation's first steps, and DFT finished it. No distortion of lower symmetry was looked for, except any that an order of spins or orbitals brings, so the crystal may be unstable against one.", "The values with spin–orbit coupling rest on a further run, with no atom moved. All the others leave it out.", "The hull is built from a list of measured and predicted phases of these elements, in the same method. Most of those were relaxed by a learned potential and then loosely by DFT, which in a few left the potential's cell as it was.", "In our tests the cohesive energies of 22 transition metals missed by 0.4 eV per atom on average, and a compound carries its elements' errors in proportion.", "The states at the Fermi level are averaged over about 0.1 eV.", "The formation energy is relative to hcp Hf, fcc Rh, fcc Pt and tetragonal In.", "Our list of phases has no other structure of this formula, so none was compared."], "structure": {"cell": {"a": 4.232, "c": 7.605}, "sites": [["Hf", "2a", 0, 0, 0], ["Rh", "2c", 0, 0.5, 0.25], ["Pt", "2d", 0, 0.5, 0.75], ["In", "2b", 0, 0, 0.5]], "relaxed_in": "r²SCAN", "before_relaxation": {"source": "a calculated one from the Alexandria database", "space_group": "I-4m2", "cell": {"a": 4.26, "c": 7.655}, "sites": [["Hf", "2a", 0, 0, 0], ["Rh", "2c", 0, 0.5, 0.25], ["Pt", "2d", 0, 0.5, 0.75], ["In", "2b", 0, 0, 0.5]]}}, "values": {"formation_energy_eV_per_atom": -0.874, "energy_above_hull_meV_per_atom": 49, "cohesive_energy_eV_per_atom": 5.84, "band_gap_eV": 0.0, "states_at_fermi_level_per_eV_per_atom": 0.18, "unenhanced_sommerfeld_coefficient_mJ_per_K2_per_mol_of_atoms": 0.43, "density_g_per_cm3": 14.42, "volume_Å3_per_atom": 17.02, "magnetic_order": "none", "formation_energy_with_spin_orbit_eV_per_atom": -0.869, "band_gap_with_spin_orbit_eV": 0.0, "states_at_fermi_level_with_spin_orbit_per_eV_per_atom": 0.18, "dimensions_of_bonding": 3, "is_polar": false, "nearest_neighbours_Å": {"Hf–Pt": 2.84, "Hf–Rh": 2.84, "Rh–In": 2.84}, "neighbours": {"Hf": "4 Rh at 2.84 Å, 4 Pt at 2.84 Å and 4 In at 2.99 Å [cuboctahedron]", "Rh": "4 Hf at 2.84 Å, 4 In at 2.84 Å and 4 Pt at 2.99 Å [cuboctahedron]", "Pt": "4 Hf at 2.84 Å, 4 In at 2.84 Å and 4 Rh at 2.99 Å [cuboctahedron]", "In": "4 Rh at 2.84 Å, 4 Pt at 2.84 Å and 4 Hf at 2.99 Å [cuboctahedron]"}, "lowest_mixture_of_other_formulas": [{"formula": "Rh2HfIn", "space_group": "I4/mmm", "share_of_atoms": 0.494, "formation_energy_eV_per_atom": -0.871, "structure_is_from": "OQMD"}, {"formula": "Hf7Pt10", "space_group": "Cmce", "share_of_atoms": 0.293, "formation_energy_eV_per_atom": -1.201, "structure_is_by_analogy": true}, {"formula": "PtIn2", "space_group": "Fm-3m", "share_of_atoms": 0.19, "formation_energy_eV_per_atom": -0.608, "structure_is_from": "the Materials Project"}, {"formula": "Hf2RhPt5", "space_group": "Pbam", "share_of_atoms": 0.023, "formation_energy_eV_per_atom": -1.122, "structure_is_from": "Alexandria"}], "energy_above_that_mixture_meV_per_atom": 49}, "notes_on_the_results": {"notes": ["No lower state came from starting with parallel or opposed spins.", "Its electrons could fill whole bands, but these overlap the next by at least 0.70 eV."]}, "run_times": {"relaxation_and_ground_state": ["The learned potential PET-MAD, first guess at the structure, which DFT may not use (4 atoms): 11 s on 4 vCPUs (AMD EPYC).", "r²SCAN single point, 8 runs: from 7 s (4 atoms, 432 k-points, light settings) to 23 s (8 atoms, 216 k-points, spin-polarised, light settings) on 4 vCPUs (AMD EPYC), summing to 93 s.", "r²SCAN single point (8 atoms, 300 k-points, spin-polarised, light settings): 18 s on 16 vCPUs (AMD EPYC).", "r²SCAN relaxation (4 atoms, 600 k-points, 6 steps): 18 s on 4 vCPUs (AMD EPYC).", "r²SCAN relaxation (4 atoms, 3,456 k-points, 5 steps): 19 s on 16 vCPUs (AMD EPYC).", "r²SCAN single point with band energies (4 atoms, 9×9×9 k-mesh, bands at 301 k-points): 17 s on 4 vCPUs (AMD EPYC).", "r²SCAN single point with density of states (4 atoms, 2,025 k-points): 22 s on 4 vCPUs (AMD EPYC).", "r²SCAN+SOC single point with density of states (4 atoms, 2,025 k-points): 21 s on 16 vCPUs (AMD EPYC).", "Together these used 26 vCPU-minutes."]}}